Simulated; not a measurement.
{"formula": "CsY(SeO4)2", "space_group": "P-3", "property": "relaxed structure and formation energy", "method": {"name": "r²SCAN", "program": "dft", "known_error": "On oxides and halides in our tests, it missed measured formation enthalpies by 0.07 eV per atom and volumes by 1% on average. Its competing phases and elements may have used any of our builds. Put on one zero, their energies agreed within 0.13 meV per atom in nine of ten, but about one magnetic run in fifty ended in another state."}, "notes": ["A learned potential took the relaxation's first steps, and DFT finished it. No distortion of lower symmetry was looked for, except any that an order of spins or orbitals brings, so the crystal may be unstable against one.", "The hull is built from a list of measured and predicted phases of these elements, in the same method. Most of those were relaxed by a learned potential and then loosely by DFT, which in a few left the potential's cell as it was.", "In our tests the cohesive energies of 22 transition metals missed by 0.4 eV per atom on average, and a compound carries its elements' errors in proportion.", "A label such as O1 counts that element's sites, in the structure's order.", "The formation energy is relative to bcc Cs, hcp Y (ferromagnetic in r²SCAN, unlike the real metal; the moments lower that metal by about 40 meV per Y atom), trigonal Se and O₂ molecules.", "Our list of phases has no other structure of this formula, so none was compared.", "The gap in r²SCAN is typically 20 to 30% too narrow, by our tests."], "values": {"formation_energy_eV_per_atom": -1.705, "energy_above_hull_meV_per_atom": 0, "cohesive_energy_eV_per_atom": 4.42, "band_gap_eV": 5.01, "gap_is_direct": true, "least_direct_gap_eV": 5.01, "density_g_per_cm3": 3.66, "volume_Å3_per_atom": 19.18, "magnetic_order": "none", "dimensions_of_bonding": 3, "is_polar": false, "nearest_neighbours_Å": {"Se–O": 1.62, "Y–O": 2.24, "Cs–O": 3.28}, "neighbours": {"Cs": "12 O (6 at 3.28 and 6 at 3.58 Å)", "Y": "6 O at 2.24 Å [YO₆ octahedron, angles 87 to 93°]", "Se": "4 O (1 at 1.62 and 3 at 1.65 Å) [SeO₄ tetrahedron]", "O1": "1 Se at 1.62 Å and 3 Cs at 3.28 Å", "O2": "1 Se at 1.65 Å, 1 Y at 2.24 Å and 1 Cs at 3.58 Å"}, "lowest_mixture_of_other_formulas": [{"formula": "Y2(SeO4)3", "space_group": "Pbcn", "share_of_atoms": 0.708, "formation_energy_eV_per_atom": -1.723, "structure_is_from": "the Materials Project"}, {"formula": "Cs2SeO4", "space_group": "Pnma", "share_of_atoms": 0.292, "formation_energy_eV_per_atom": -1.561, "structure_is_from": "the Materials Project"}], "energy_above_that_mixture_meV_per_atom": -29}, "structure": {"cell": {"a": 5.448, "c": 8.954}, "sites": [["Cs", "1a", 0, 0, 0], ["Y", "1b", 0, 0, 0.5], ["Se", "2d", "1/3", "2/3", 0.283], ["O", "2d", "1/3", "2/3", 0.1026], ["O", "6g", 0.0812, 0.3593, 0.3474]], "relaxed_in": "r²SCAN", "before_relaxation": {"source": "a calculated one from the Alexandria database", "space_group": "P-3", "cell": {"a": 5.545, "c": 9.18}, "sites": [["Cs", "1a", 0, 0, 0], ["Y", "1b", 0, 0, 0.5], ["Se", "2d", "1/3", "2/3", 0.2863], ["O", "2d", "1/3", "2/3", 0.1071], ["O", "6g", 0.0853, 0.3569, 0.3495]]}}, "notes_on_the_results": {"notes": ["Through its 6 O, Y shares corners with 6 Se. Through its 4 O, Se shares corners with 3 Y. That count leaves out Cs.", "The relaxed crystal is itself among the listed phases, one from Alexandria.", "No moments survive from a start with parallel spins.", "The band gap is direct, at Γ. The valence bands are as high at a point near k = (0.11, −0.06, 0.26), to within 0.01 eV. Here k is in the reciprocal axes of the conventional cell."]}, "run_times": {"relaxation_and_ground_state": ["The learned potential PET-MAD, first guess at the structure, which DFT may not use (12 atoms): 11 s on 4 vCPUs (Intel Xeon).", "r²SCAN single point, 2 runs (12 atoms): 8 s (192 k-points) and 23 s (48 k-points, spin-polarised) on 4 vCPUs.", "r²SCAN relaxation (12 atoms, 48 k-points, 6 steps): 14 s on 4 vCPUs (Intel Xeon).", "r²SCAN single point with band energies, 3 runs (12 atoms, 48 k-points): from 5 s (bands at 19 k-points) to 8 s (bands at 53 k-points) on 4 vCPUs (AMD EPYC), summing to 19 s.", "Together these used 5.0 vCPU-minutes."]}}